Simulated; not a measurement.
{"formula": "Bi6ZnO8(SO4)2", "space_group": "C2", "property": "Pockels effect", "method": {"name": "r²SCAN perturbation theory for χ⁽²⁾, the Raman tensors, the Born charges and the vibrations at Γ, in a clamped cell at 0 K and at low optical frequency", "program": "The DFT code, with our own scripts for combining those by Veithen, Gonze and Ghosez's formula", "known_error": "In our tests on ten bulk crystals with gaps over 1.5 eV in r²SCAN, a main entry was typically 16% from the measured one and 0.6 to 1.3 times it, but three or four times off against films of AlN and GaN, and other entries were rougher."}, "notes": ["r is in Voigt's notation, with x along a, y along b and z normal to both. Symmetry gives the entries that aren't listed, and all change sign in the inverted crystal.", "Each largest value is over all polarisations of the light and directions of the field. The field's sense, which isn't given, is the one that makes r positive, and its parts' signs follow that.", "A field E changes the refractive index n by −n³rE/2.", "The electrons' and the ions' parts are given for the six largest entries only.", "r²SCAN can make the gap of an oxide of Zn far too narrow and the electrons' response too large, as in our tests it made ZnO's d₃₃ three times what Zu et al. (arXiv:2304.14532) measured.", "Where a cation has a lone pair, as Pb, Bi and Sn can, r²SCAN can greatly overstate the polar distortion, as it did in PbTiO₃ and Sn₂P₂S₆.", "The tests that give the known error had no compound of Bi.", "The values leave out spin–orbit coupling.", "The remaining notes are on the crystal's structure and ground state.", "With spin–orbit coupling a gap in r²SCAN is usually too narrow, so it needn't be nearer the real one than the gap without."], "structure": {"cell": {"a": 15.268, "b": 5.613, "c": 11.163, "beta": 130.96}, "sites": [["Bi", "4c", 0.0208, 0, 0.6933], ["Bi", "4c", 0.1546, 0.5049, 0.6464], ["Bi", "4c", 0.16, 0.5799, 0.9946], ["Zn", "2a", 0, 0.0087, 0], ["S", "4c", 0.1507, 0.4595, 0.2906], ["O", "2b", 0, 0.2734, 0.5], ["O", "2b", 0, 0.7549, 0.5], ["O", "4c", 0.0696, 0.4878, 0.3207], ["O", "4c", 0.0909, 0.9307, 0.9482], ["O", "4c", 0.1167, 0.2433, 0.1903], ["O", "4c", 0.1381, 0.6706, 0.199], ["O", "4c", 0.163, 0.7319, 0.8139], ["O", "4c", 0.1727, 0.2353, 0.8168], ["O", "4c", 0.2288, 0.9341, 0.5624]], "relaxed_in": "r²SCAN", "starting_structure": "a guess, made by putting other elements into another crystal's structure, and relaxing or resizing it with learned potentials"}, "values": {"largest_r_pm_per_V": 2.44, "largest_n3r_pm_per_V": 23.6, "largest_n3r_over_the_permittivity_along_the_field_pm_per_V": 0.96, "of_the_largest_r": {"light_polarised": "at θ = 38° from z and φ = 93° from x", "field": "at θ = 49° from z and φ = 88° from x", "electrons_part_pm_per_V": 0.31, "ions_part_pm_per_V": 2.13, "clamped_permittivity_along_the_field": 27.5, "vibrations_that_give_most": [{"frequency_cm-1": 301, "part_pm_per_V": 1.03, "kinetic_energy": "88% on O and 12% on Bi"}]}, "of_the_largest_n3r_over_the_permittivity": {"light_polarised": "at θ = 29° from z and φ = 95° from x", "field": "at θ = 69° from z and φ = 65° from x", "refractive_index": 2.141, "r_pm_per_V": 2.17, "electrons_part_pm_per_V": 0.24, "ions_part_pm_per_V": 1.93, "clamped_permittivity_along_the_field": 22.0, "vibrations_that_give_most": [{"frequency_cm-1": 301, "part_pm_per_V": 1.08, "kinetic_energy": "88% on O and 12% on Bi"}, {"frequency_cm-1": 90, "part_pm_per_V": 0.61, "kinetic_energy": "46% on O, 39% on Bi and 13% on S"}]}, "r_pm_per_V": {"r32": 2.09, "r43": 1.66, "r22": 1.4, "r61": 0.59, "r52": -0.27, "r63": 0.19, "r41": 0.1, "r12": 0.05}, "electrons_parts_pm_per_V": {"r32": 0.22, "r43": 0.23, "r22": 0.21, "r61": -0.2, "r52": -0.06, "r63": -0.06}, "ions_parts_pm_per_V": {"r32": 1.87, "r43": 1.43, "r22": 1.19, "r61": 0.79, "r52": -0.21, "r63": 0.26}, "refractive_indices_for_light_polarised": {"at θ = 86° from z and φ = 0° from x": 1.981, "along b": 2.09, "at θ = 4° from z and φ = 180° from x": 2.157}}, "ground_state": {"method": "r²SCAN", "program": "dft", "energy_above_hull_meV_per_atom": 0, "magnetic_order": "none"}, "notes_on_the_results": {"notes": ["The electrons' response keeps r²SCAN's own gap, which is about 3.5 eV on its k-mesh, though a mesh can miss the band edges. The cell is clamped, as above its acoustic resonances, so the part that a piezoelectric strain adds is left out.", "An assumed error of 0.06 eV/Å² in the force constants could change the largest r by about 0.39 pm/V.", "The product n³r is largest for about the same light and field as r.", "An assumed error of 0.06 eV/Å² in the force constants could change the r in the largest n³r over the permittivity by about 0.24 pm/V.", "The remaining notes are on the crystal's structure and ground state.", "Without spin–orbit coupling, a wide gap in r²SCAN of an oxide of Bi is typically within about 10% of the measured edge of absorption."]}, "run_times": {"this_property": ["r²SCAN DFPT Raman tensors and χ⁽²⁾ with their ground state (25 atoms, 18 k-points, 32-point k-mesh for the density and further k-points of its own for the field's response): 2.9 min on 16 vCPUs (Intel Xeon).", "r²SCAN DFPT Γ-point phonons, permittivity and Born charges with their ground state (25 atoms, 24 k-points, further k-points of its own for the field's response): 1.9 min on 16 vCPUs (Intel Xeon).", "r²SCAN DFPT Γ-point phonons with their ground state (25 atoms, 108 k-points): 4.5 min on 16 vCPUs (Intel Xeon).", "Together these used 2.5 vCPU-hours."]}}